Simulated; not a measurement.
{"formula": "SrGa2S4", "space_group": "Fddd", "property": "relaxed structure and ground state", "method": {"name": "B3LYP", "program": "dft", "in_general": "The crystal is relaxed with density functional theory in a plane-wave PAW code, using B3LYP, a hybrid functional that was fitted to molecules, with a fifth of exact exchange, with spin. DFT starts from a learned potential's guess (PET-MAD or PET-OMat) where that lies near the starting structure, and from the starting structure too where the guess goes far. A few collinear magnetic orders are tried wherever a moment survives, and the relaxation keeps the starting symmetry unless such an order lowers it. All this is at 0 K, for perfectly ordered crystals, without zero-point energy, spin–orbit coupling, a Hubbard U or long-range dispersion forces. Here r²SCAN relaxes each crystal first and searches its magnetic orders. B3LYP then relaxes it again on a coarser k-mesh, and its energy is corrected to the usual mesh by the change that r²SCAN shows between the two. In HSE06, where we tested it, that leaves an error of about 2 meV per atom in an insulator, and up to 20 in a metal. Where both functionals give a crystal no moments and a gap of over 0.15 eV, and r²SCAN shows that the coarser mesh displaces its structure, that is corrected in the same way."}, "values": {"volume_Å3_per_atom": 25.04, "density_g_per_cm3": 3.37, "formation_energy_eV_per_atom": -1.363, "band_gap_eV": 4.25, "least_direct_gap_eV": 4.28, "magnetic_order": "none"}, "structure": {"origin_choice": 2, "cell": {"a": 12.451, "b": 20.969, "c": 21.485}, "sites": [["Sr", "8a", 0.125, 0.125, 0.125], ["Sr", "8b", 0.125, 0.125, 0.625], ["Sr", "16g", 0.125, 0.125, 0.3733], ["Ga", "32h", 0.087, 0.3032, 0.2498], ["Ga", "32h", 0.1232, 0.264, 0.7505], ["S", "32h", 0.001, 0.0001, 0.9196], ["S", "32h", 0.0011, 0.2503, 0.6699], ["S", "32h", 0.0085, 0.3465, 0.499], ["S", "32h", 0.0158, 0.0751, 0.751]], "relaxed_in": "B3LYP", "starting_structure": "a calculated one from the Materials Project", "before_relaxation": {"space_group": "Fddd", "origin_choice": 2, "cell": {"a": 12.242, "b": 20.575, "c": 20.993}, "sites": [["Sr", "8a", 0.125, 0.125, 0.125], ["Sr", "8b", 0.125, 0.125, 0.625], ["Sr", "16g", 0.125, 0.125, 0.3733], ["Ga", "32h", 0.0857, 0.3034, 0.2499], ["Ga", "32h", 0.1235, 0.2628, 0.7504], ["S", "32h", 0.001, 0, 0.9179], ["S", "32h", 0.0011, 0.2503, 0.6683], ["S", "32h", 0.0061, 0.3452, 0.499], ["S", "32h", 0.0149, 0.0772, 0.751]]}}, "notes_on_the_results": {"notes": ["Relaxed SrGa₂S₄: space group Fddd, 56 atoms in the primitive cell, 25.04 Å³ per atom, 3.37 g/cm³", "Neighbours: Sr1, Sr2 and Sr3 have 8 S at 3.18 to 3.21 Å. Ga1 and Ga2 have 4 S at 2.27 to 2.33 Å [GaS₄, with angles of 96 to 124°]. S1 and S2 have 2 Ga at 2.32 to 2.33 Å (84° apart) and 2 Sr at 3.18 to 3.21 Å. S3 and S4 have 2 Ga at 2.27 to 2.32 Å (115° apart) and 2 Sr at 3.20 Å. The shortest Ga–Ga distance is 3.11 Å and Sr–Ga 3.97 Å.", "Formation energy: −1.363 eV per atom, from fcc Sr (space group Fm-3m), α-Ga (space group Cmce) and orthorhombic S₈ (space group Fddd).", "Magnetism: no moments.", "r²SCAN had relaxed the crystal to 23.71 Å³ per atom.", "Band gap (B3LYP): 4.25 eV, indirect, from a point near k = (0, 0.78, 0) to Γ. At their nearest, the two edges' k-points lie 0.23 Å⁻¹ apart. The least direct gap is 4.28 eV, at Γ. On this structure r²SCAN's gap is 3.25 eV, and its least direct gap is 3.27 eV. Here k is in the reciprocal axes of the conventional cell."]}, "run_times": {"this_calculation": ["The learned potential PET-MAD, first guess at the structure, which DFT may not use (56 atoms): 9 s on 4 vCPUs (AMD EPYC).", "r²SCAN single point, 3 runs (56 atoms): from 13 s (3×3×3 k-mesh) to 47 s (32 k-points) on 16 vCPUs, summing to 84 s.", "r²SCAN single point (56 atoms, 4 k-points): 24 s on 4 vCPUs (AMD EPYC).", "r²SCAN relaxation (56 atoms, 2×2×2 k-mesh, 4 steps): 13 s on 16 vCPUs (AMD EPYC).", "B3LYP relaxation (56 atoms, 4 k-points, 5 steps): 2.2 min on 32 vCPUs (AMD EPYC).", "r²SCAN single point with band energies, 4 runs (56 atoms, 2×2×2 k-mesh): from 21 s (bands at 15 k-points) to 46 s (bands at 30 k-points) on 16 vCPUs, summing to 2.5 min.", "B3LYP single point with band energies (56 atoms, 4 k-points, bands at 2 k-points): 72 s on 32 vCPUs (AMD EPYC).", "Together these used 3.0 vCPU-hours."]}}